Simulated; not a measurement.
{"material": "amorphous Al₀.₈Ta₀.₂O₁.₇ on 4H-SiC", "family": "amorphous insulators on GaN and silicon carbide", "design": {"channel": "4H-SiC", "host": "Al", "guest": "Ta", "share": 0.2, "nitrogen": 0}, "what": "one cell of amorphous Al₀.₈Ta₀.₂O₁.₇", "formula": "Al35Ta9O75", "method": "Quenched from the melt with the learned potential PET-MAD, which also gave the vibrations, and relaxed with its cell in r²SCAN (our DFT code). The gap with vibrations is from one snapshot, so its difference from the gap at rest is noisy. A gap is at Γ. It passes over one filled level for every 20 anions, and up to as many empty ones that are spread over fewer than ten atoms. The number of empty levels that are passed over is 4 in r²SCAN, 1 in HSE06, and in dielectric-dependent PBE0 1 at rest and 4 in the snapshot. So those four gaps may not all end on the same level. With 1 empty level passed over in each, and the same filled ones, the gaps would be 4.21, 5.41, 7.12 and 6.83 eV. Our DFT code is version 0.2.0, and VASP is version 6.6.1, in our patched build r10. PET-MAD gives forces in two ways, as the gradient of its energy and by a quicker direct prediction, which needn't agree with it. This cell was quenched with the gradient, and the glasses in the method's own check against measurements with the direct forces. The optical permittivity is from r²SCAN in VASP.", "check_against_measurements": {"summary": "Barriers for holes were compared with 18 photoemission values from three groups, mostly of simple oxides on GaN. A change of insulator within one group's values was 0.63 eV off, against 1.03 eV for predicting no change, but among the metal oxides alone it was hardly better than predicting no change. Barriers for electrons failed the same check (1.6 eV off, no better than no change), and oxynitrides, the interface's own dipole and the other properties are unchecked.", "properties": {"barrier for holes": {"bar": "missed, with an error in a change of 0.63 eV, where 0.5 was allowed and predicting no change gives 1.03", "least_change_taken_as_resolved": "0.65 eV"}}, "failed": {"barrier for electrons": "an error in a change of 1.63 eV, against a bar of 0.50 and 1.60 for predicting no change"}}, "known_limit": "Against 12 measured cases on GaN and SiC, ten of this method's conduction edges were within about 0.8 eV, as often high as low. MgO's was about 3 eV too low, and that of an oxide of Al and Ti 1.5 eV too high. So a change in the barrier for electrons between insulators was no better than predicting none.", "caveats": ["By our own rule, a cell is partly crystallised if its cations' strongest Bragg peak is over half a perfect crystal's. Glassy ones have 0.15 to 0.4 of it, and some lie between.", "The hybrid's gaps of these glasses can miss those of real films by about 2 eV either way. Silica's is 9.9 eV against a measured 8.9 (Afanas'ev and Stesmans, 2000), and MgO's barriers on GaN are 2.3 eV for holes and 0.1 for electrons, against a measured 1.2 and 2.8 (Supardan and colleagues, 2019)."], "quench_ps": 13.8, "partly_crystallised": false, "density_g_cm3": 4.125, "optical_permittivity_zz": 2.913, "gap_ev": {"r2scan": 4.343, "hse06": 5.413, "dielectric_dependent_pbe0": 7.118, "dielectric_dependent_pbe0_with_vibrations": 7.027}, "cations": {"Al": {"anions_around": 4.429, "median_bond_angstrom": 1.801}, "Ta": {"anions_around": 6.0, "median_bond_angstrom": 1.985}}, "largest_force_left_ev_angstrom": 0.019, "structure_from_learned_potential": {"lattice_angstrom": [[11.518, 0.0, 0.0], [0.0, 11.518, 0.0], [0.0, 0.0, 11.518]], "sites_fractional": [["O", 0.3448, 0.6772, 0.7874], ["Al", 0.0162, 0.9834, 0.257], ["Ta", 0.772, 0.8831, 0.3961], ["Al", 0.7983, 0.5641, 0.7654], ["Ta", 0.0302, 0.0104, 0.6797], ["O", 0.1576, 0.5989, 0.836], ["O", 0.1007, 0.9272, 0.9946], ["O", 0.5674, 0.0608, 0.8746], ["O", 0.1179, 0.4173, 0.1746], ["Al", 0.4248, 0.0817, 0.4409], ["O", 0.9098, 0.8992, 0.6568], ["Al", 0.829, 0.1618, 0.5073], ["O", 0.7954, 0.0479, 0.9919], ["O", 0.2798, 0.523, 0.0287], ["Al", 0.1987, 0.1967, 0.7985], ["Al", 0.3246, 0.7175, 0.3324], ["O", 0.9867, 0.0563, 0.8295], ["Al", 0.4014, 0.647, 0.6391], ["O", 0.3752, 0.4381, 0.8139], ["Al", 0.5319, 0.8746, 0.5363], ["O", 0.2481, 0.3287, 0.5607], ["O", 0.1498, 0.1403, 0.6678], ["O", 0.7478, 0.6674, 0.8702], ["O", 0.326, 0.878, 0.9806], ["O", 0.7645, 0.0238, 0.5035], ["O", 0.373, 0.6157, 0.44], ["Al", 0.4001, 0.8228, 0.1004], ["O", 0.2868, 0.1407, 0.4316], ["Ta", 0.022, 0.4276, 0.3344], ["O", 0.1702, 0.484, 0.3894], ["O", 0.6799, 0.3702, 0.3124], ["O", 0.0904, 0.0661, 0.3539], ["Al", 0.2282, 0.9613, 0.9008], ["O", 0.8677, 0.9899, 0.3031], ["O", 0.9695, 0.0475, 0.1254], ["O", 0.4204, 0.8163, 0.252], ["O", 0.75, 0.1057, 0.7288], ["O", 0.3691, 0.0126, 0.8163], ["Al", 0.8942, 0.7544, 0.5889], ["Ta", 0.4749, 0.1282, 0.7326], ["O", 0.526, 0.5433, 0.6682], ["O", 0.1512, 0.3457, 0.7894], ["Ta", 0.1391, 0.1545, 0.4825], ["Al", 0.9731, 0.7311, 0.3098], ["Al", 0.6327, 0.6138, 0.5778], ["O", 0.1394, 0.9666, 0.5517], ["Al", 0.4705, 0.9464, 0.9269], ["Al", 0.0354, 0.0723, 0.9808], ["Ta", 0.1721, 0.7336, 0.728], ["O", 0.2785, 0.7607, 0.6051], ["O", 0.815, 0.7482, 0.2819], ["O", 0.2969, 0.523, 0.6268], ["O", 0.5526, 0.5241, 0.9114], ["Al", 0.1499, 0.5702, 0.1517], ["O", 0.9783, 0.7486, 0.8824], ["O", 0.342, 0.2295, 0.7567], ["Al", 0.755, 0.7875, 0.1503], ["Al", 0.7396, 0.9523, 0.6506], ["O", 0.8585, 0.8244, 0.0441], ["O", 0.9072, 0.3037, 0.7582], ["O", 0.1554, 0.8913, 0.7748], ["O", 0.0705, 0.2884, 0.4091], ["Al", 0.8223, 0.1985, 0.0109], ["Al", 0.5548, 0.456, 0.3387], ["O", 0.744, 0.8204, 0.5512], ["Al", 0.2836, 0.3789, 0.7038], ["Al", 0.7895, 0.2871, 0.2532], ["O", 0.4721, 0.1428, 0.5747], ["O", 0.9109, 0.3673, 0.1997], ["O", 0.1812, 0.1136, 0.924], ["O", 0.0128, 0.4509, 0.9652], ["O", 0.605, 0.8738, 0.3907], ["O", 0.211, 0.8012, 0.3793], ["Ta", 0.5877, 0.6745, 0.954], ["O", 0.5614, 0.2786, 0.7552], ["Al", 0.7154, 0.0331, 0.8649], ["Al", 0.024, 0.6025, 0.9145], ["O", 0.7051, 0.444, 0.7589], ["O", 0.7575, 0.8983, 0.8091], ["O", 0.6672, 0.6852, 0.0928], ["O", 0.0289, 0.5959, 0.2699], ["O", 0.0723, 0.6608, 0.0534], ["Al", 0.2501, 0.8756, 0.501], ["O", 0.4413, 0.6842, 0.0475], ["Al", 0.8108, 0.0287, 0.1538], ["Al", 0.5333, 0.4392, 0.783], ["O", 0.84, 0.2413, 0.3836], ["Al", 0.8346, 0.7964, 0.89], ["O", 0.8948, 0.4647, 0.4273], ["Al", 0.0087, 0.3959, 0.8185], ["O", 0.9745, 0.2286, 0.0043], ["O", 0.5022, 0.0666, 0.3155], ["O", 0.5824, 0.9633, 0.6507], ["O", 0.7355, 0.2632, 0.9125], ["Al", 0.0122, 0.3574, 0.0829], ["O", 0.0302, 0.8358, 0.2102], ["O", 0.9318, 0.7939, 0.4443], ["Al", 0.5365, 0.939, 0.246], ["O", 0.7856, 0.6328, 0.6303], ["O", 0.7526, 0.2888, 0.572], ["O", 0.4373, 0.3857, 0.408], ["O", 0.2768, 0.6306, 0.2154], ["Ta", 0.3073, 0.4591, 0.4689], ["O", 0.4965, 0.5122, 0.2147], ["O", 0.545, 0.8149, 0.8879], ["Al", 0.305, 0.5583, 0.8816], ["O", 0.767, 0.1803, 0.1531], ["O", 0.5254, 0.7288, 0.5768], ["Al", 0.7581, 0.3942, 0.4512], ["O", 0.5006, 0.939, 0.0871], ["O", 0.6965, 0.9238, 0.1975], ["O", 0.3943, 0.9341, 0.494], ["Al", 0.3891, 0.5638, 0.1295], ["O", 0.9432, 0.5342, 0.7906], ["Ta", 0.748, 0.2791, 0.7483], ["Al", 0.0213, 0.8087, 0.0499], ["O", 0.0397, 0.7088, 0.6423], ["O", 0.964, 0.1211, 0.5684], ["O", 0.6482, 0.514, 0.4617]]}, "structure_after_r2scan": {"lattice_angstrom": [[11.274, 0.232, 0.293], [0.232, 11.44, 0.085], [0.293, 0.085, 11.789]], "sites_fractional": [["O", 0.3383, 0.6829, 0.8012], ["Al", 0.0115, 0.9817, 0.2521], ["Ta", 0.7704, 0.8815, 0.4059], ["Al", 0.8012, 0.5635, 0.7684], ["Ta", 0.0262, 0.0128, 0.6848], ["O", 0.1579, 0.5863, 0.8355], ["O", 0.0947, 0.9228, 0.9871], ["O", 0.5677, 0.0636, 0.8693], ["O", 0.1205, 0.412, 0.1696], ["Al", 0.4263, 0.0872, 0.4442], ["O", 0.9101, 0.8982, 0.6534], ["Al", 0.8215, 0.1604, 0.5049], ["O", 0.7959, 0.0463, 0.0026], ["O", 0.2821, 0.5231, 0.032], ["Al", 0.201, 0.1931, 0.7885], ["Al", 0.3356, 0.7117, 0.3227], ["O", 0.9707, 0.054, 0.832], ["Al", 0.4071, 0.6533, 0.6626], ["O", 0.3781, 0.4387, 0.8159], ["Al", 0.5308, 0.8777, 0.5445], ["O", 0.2505, 0.3422, 0.5708], ["O", 0.1426, 0.1362, 0.6687], ["O", 0.7558, 0.6707, 0.8715], ["O", 0.3245, 0.8857, 0.9782], ["O", 0.7612, 0.0213, 0.5064], ["O", 0.4057, 0.5976, 0.4038], ["Al", 0.3967, 0.8306, 0.0959], ["O", 0.2829, 0.147, 0.44], ["Ta", 0.0274, 0.4251, 0.3303], ["O", 0.172, 0.4788, 0.39], ["O", 0.6758, 0.3912, 0.3167], ["O", 0.0956, 0.0516, 0.3431], ["Al", 0.2264, 0.9595, 0.8909], ["O", 0.8586, 0.9894, 0.3021], ["O", 0.9672, 0.0492, 0.1264], ["O", 0.4235, 0.8215, 0.2429], ["O", 0.7475, 0.1054, 0.7164], ["O", 0.3711, 0.012, 0.8078], ["Al", 0.8978, 0.751, 0.5897], ["Ta", 0.4861, 0.1255, 0.7243], ["O", 0.5419, 0.5594, 0.6939], ["O", 0.1551, 0.3441, 0.7923], ["Ta", 0.1257, 0.1365, 0.4706], ["Al", 0.9687, 0.7262, 0.3062], ["Al", 0.6382, 0.6213, 0.5856], ["O", 0.1356, 0.964, 0.5485], ["Al", 0.4707, 0.9508, 0.9201], ["Al", 0.0257, 0.0702, 0.9769], ["Ta", 0.1586, 0.7301, 0.737], ["O", 0.2781, 0.7592, 0.6182], ["O", 0.8127, 0.7524, 0.2794], ["O", 0.3224, 0.5292, 0.623], ["O", 0.551, 0.5223, 0.9232], ["Al", 0.1536, 0.5673, 0.1448], ["O", 0.989, 0.7449, 0.8619], ["O", 0.3466, 0.2286, 0.7473], ["Al", 0.7534, 0.7894, 0.1496], ["Al", 0.7401, 0.9513, 0.659], ["O", 0.865, 0.8146, 0.0405], ["O", 0.9134, 0.3003, 0.76], ["O", 0.1505, 0.8961, 0.77], ["O", 0.0672, 0.2791, 0.4022], ["Al", 0.8133, 0.2003, 0.014], ["Al", 0.5388, 0.481, 0.3457], ["O", 0.7422, 0.8182, 0.5621], ["Al", 0.2915, 0.3842, 0.7068], ["Al", 0.7801, 0.2942, 0.2556], ["O", 0.4858, 0.1453, 0.5678], ["O", 0.9105, 0.3645, 0.2046], ["O", 0.172, 0.1104, 0.9124], ["O", 0.0073, 0.4486, 0.9698], ["O", 0.6067, 0.8714, 0.4021], ["O", 0.2253, 0.791, 0.3926], ["Ta", 0.5905, 0.6747, 0.9562], ["O", 0.5664, 0.2823, 0.7502], ["Al", 0.7245, 0.0545, 0.8702], ["Al", 0.0206, 0.5977, 0.9156], ["O", 0.7124, 0.4403, 0.7755], ["O", 0.761, 0.9097, 0.8184], ["O", 0.6658, 0.6924, 0.0907], ["O", 0.0305, 0.593, 0.2629], ["O", 0.0707, 0.6584, 0.0473], ["Al", 0.2554, 0.8678, 0.5088], ["O", 0.4383, 0.6894, 0.0479], ["Al", 0.8019, 0.0349, 0.1591], ["Al", 0.5398, 0.441, 0.7942], ["O", 0.8242, 0.2346, 0.38], ["Al", 0.8419, 0.8004, 0.8886], ["O", 0.8934, 0.4627, 0.4224], ["Al", 0.0084, 0.3897, 0.8266], ["O", 0.9667, 0.2316, 0.0029], ["O", 0.4961, 0.0663, 0.3133], ["O", 0.5779, 0.9622, 0.6582], ["O", 0.7322, 0.2258, 0.898], ["Al", 0.011, 0.3542, 0.0858], ["O", 0.0336, 0.8326, 0.2104], ["O", 0.9284, 0.783, 0.4422], ["Al", 0.5277, 0.9483, 0.2289], ["O", 0.7925, 0.628, 0.6338], ["O", 0.7554, 0.2964, 0.5715], ["O", 0.4419, 0.3749, 0.4117], ["O", 0.2736, 0.6361, 0.2096], ["Ta", 0.3109, 0.458, 0.4715], ["O", 0.4999, 0.5072, 0.2061], ["O", 0.5461, 0.8132, 0.8859], ["Al", 0.3046, 0.5572, 0.8874], ["O", 0.755, 0.1909, 0.1548], ["O", 0.5192, 0.731, 0.5802], ["Al", 0.7508, 0.4021, 0.4488], ["O", 0.4942, 0.9489, 0.078], ["O", 0.6883, 0.9281, 0.1897], ["O", 0.3932, 0.9409, 0.5035], ["Al", 0.3927, 0.5634, 0.1256], ["O", 0.946, 0.5293, 0.7952], ["Ta", 0.7543, 0.2783, 0.7386], ["Al", 0.0248, 0.8085, 0.0577], ["O", 0.0433, 0.7019, 0.6374], ["O", 0.9587, 0.1213, 0.5651], ["O", 0.643, 0.5236, 0.4725]]}, "run_times": ["r²SCAN and HSE06 on the channel's crystal in our DFT code (8 atoms): 8 s on 16 vCPUs (Intel Xeon).", "melt and quench of the insulator on the channel with PET-MAD, 10 runs (288 atoms): 744 to 1,725 s each on 16 vCPUs (AMD EPYC, Intel Xeon).", "r²SCAN relaxation of the stack in our DFT code, 10 runs (384 atoms): 143 to 605 s each on 16 vCPUs (AMD EPYC, Intel Xeon).", "melt, quench and vibrations of the glass with PET-MAD, on its energy's gradient, 6 runs (119 atoms): 4,141 to 4,448 s each on 4 vCPUs (AMD EPYC).", "r²SCAN relaxation of the glass in our DFT code, 6 runs (119 atoms): 109 to 292 s each on 16 vCPUs (AMD EPYC).", "levels of the glass in our DFT code, once with HSE06 and twice with dielectric-dependent PBE0, 6 runs (119 atoms): 168 to 453 s each on 16 vCPUs (AMD EPYC, Intel Xeon)."]}